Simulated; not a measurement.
{"formula": "HfTi2Zn9", "space_group": "R-3m", "property": "plasma frequency and Fermi velocity", "method": {"name": "r²SCAN", "program": "The DFT code and BoltzTraP2 26.3.1", "known_error": "In our tests on 28 metals, its plasma frequencies missed the measured ones by 13% in the median and were mostly too high, most of all in the magnets Fe and FeSn, at 1.7 and 2.6 times the measured."}, "notes": ["BoltzTraP2 interpolated the bands from 484 irreducible k-points. The sums over the Fermi surface are at 300 K, without spin–orbit coupling. The plasma frequency is Drude's, unscreened. All electrons are taken to have one mean free path λ, which isn't calculated. Correlations that make electrons heavier are left out.", "These are the figures of the magnetic order that is given, and can change much with that order.", "The remaining notes are on the crystal's structure and ground state.", "r²SCAN can give a metal moments that are too large, or that the real one lacks, and can choose the wrong order."], "structure": {"cell": {"a": 5.042, "c": 24.401}, "sites": [["Hf", "3a", 0, 0, 0], ["Ti", "6c", 0, 0, 0.1453], ["Zn", "3b", 0, 0, 0.5], ["Zn", "6c", 0, 0, 0.3346], ["Zn", "18h", 0.1635, 0.8365, 0.2481]], "relaxed_in": "r²SCAN", "starting_structure": "a calculated one from the Alexandria database"}, "values": {"plasma_frequency_eV": 2.76, "rms_fermi_velocity_1e5_m_per_s": 3.5, "resistivity_times_mean_free_path_1e-16_ohm_m2": 24.9, "lowest_plasma_frequency_eV": 2.74, "highest_plasma_frequency_eV": 2.82, "resistivity_times_mean_free_path_along_best_axis_1e-16_ohm_m2": 24.4, "resistivity_times_mean_free_path_along_worst_axis_1e-16_ohm_m2": 25.9}, "ground_state": {"method": "r²SCAN", "program": "dft", "energy_above_hull_meV_per_atom": 33, "magnetic_order": "antiferromagnetic"}, "notes_on_the_results": {"notes": ["The plasma frequency is 2.74 eV in the ab plane and 2.82 along c, with a root mean square of 2.76. On their own k-mesh, these sums have 0.36 states per eV and atom at the Fermi level.", "The resistivity times λ is 24.4 × 10⁻¹⁶ Ω m² in the ab plane and 25.9 along c, with a harmonic mean of 24.9."]}, "run_times": {"this_property": ["r²SCAN single point with band energies, 7 runs (24 atoms, 256 k-points, spin-polarised): from 38 s (bands at 30 k-points) to 3.4 min (bands at 320 k-points) on 16 vCPUs, summing to 14 min.", "BoltzTraP2, band interpolation and Boltzmann transport, 4 runs (24 atoms, 18 bands): from 4 s (170 irreducible k-points) to 6 s (484 irreducible k-points) on 4 vCPUs (AMD EPYC), summing to 20 s.", "Together these used 3.7 vCPU-hours."]}}